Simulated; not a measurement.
{"formula": "Zr2FeIr9", "space_group": "P4/mmm", "property": "magnetic ground state among collinear orders", "method": {"name": "r²SCAN", "program": "dft", "known_error": "On metals of V to Ni other than oxides and halides in our tests, it told rightly whether a magnet has a net moment or is an antiferromagnet in 82 of 96, made strong magnets' net moments 14% too large on average, and gave moments to 13 of 22 that have no magnetic order. Its competing phases and elements may have used any of our builds. Put on one zero, their energies agreed within 0.13 meV per atom in nine of ten, but about one magnetic run in fifty ended in another state."}, "notes": ["The moments are spins alone, and a site's is that within a sphere whose radius is about 0.4 of its atom's shortest bond.", "A label such as Ir1 counts that element's sites, in the structure's order.", "The values with spin–orbit coupling rest on a further run, with no atom moved and the spins started along c. All the others leave it out.", "The polarisation is averaged over about 0.1 eV.", "Moments that are too large can reverse the polarisation's sign, as they do in iron.", "r²SCAN puts the magnetic metals Cr, Fe and Co too low in energy beside many of their compounds, so one that has been made can seem unstable, most of all where that element is among its competing phases.", "In our tests r²SCAN made most magnetic metals' net moments too large, a few by over half. A weak moment can be several times too large, and even a large one may not be real."], "caution": "Some of these results are doubtful; see the notes after them.", "values": {"magnetic_order": "ferromagnetic", "kind_of_order_is_decided_in_this_method": true, "net_moment_μB_per_formula_unit": 3.06, "magnetisation_T": 0.2, "site_moments_μB": {"Fe": 3.27, "Ir1": -0.04, "Ir2": -0.05, "Ir3": -0.04, "Ir4": 0.09}, "spin_polarisation_at_fermi_level_percent": 20, "with_spin_orbit": {"sizes_of_spin_moments_μB": {"Fe": 3.27}, "net_spin_moment_μB_per_formula_unit": 3.19}, "without_it_on_the_same_k_points": {"sizes_of_spin_moments_μB": {"Fe": 3.28}, "net_spin_moment_μB_per_formula_unit": 3.18}, "list_of_orders": [{"order": "parallel spins", "energy_meV_per_magnetic_atom": 0}, {"order": "spins opposed in none of the Fe–Fe pairs at 3.92 Å and all at 11.69 Å", "energy_meV_per_magnetic_atom": 13.5}, {"order": "spins opposed in half of the Fe–Fe pairs at 3.92 Å and all at 11.69 Å", "energy_meV_per_magnetic_atom": 35}, {"order": "spins opposed in half of the Fe–Fe pairs at 3.92 Å and none at 11.69 Å", "energy_meV_per_magnetic_atom": 36}, {"order": "spins opposed in all of the Fe–Fe pairs at 3.92 Å and none at 11.69 Å", "energy_meV_per_magnetic_atom": 119}]}, "structure": {"cell": {"a": 3.916, "c": 11.692}, "sites": [["Zr", "2g", 0, 0, 0.3299], ["Fe", "1a", 0, 0, 0], ["Ir", "1c", 0.5, 0.5, 0], ["Ir", "2e", 0, 0.5, 0.5], ["Ir", "2h", 0.5, 0.5, 0.3302], ["Ir", "4i", 0, 0.5, 0.1572]], "relaxed_in": "r²SCAN", "starting_structure": "a calculated one from the Alexandria database"}, "ground_state": {"method": "r²SCAN", "program": "dft", "energy_above_hull_meV_per_atom": 24}, "notes_on_the_results": {"notes": ["By their coarse meshes of k-points, the list's energies can be several meV off.", "This is the lowest state found from eight collinear starts. The list's distances and energies, per Fe, are from rougher runs with fewer k-points, on the structure relaxed from parallel spins. With the full k-points, and relaxed only where that promised a gain, the best other state lies 5.3 meV per Fe higher. The list leaves out further states, from +46 up."]}}